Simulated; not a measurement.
{"formula": "Hf3IrZn2", "space_group": "P-3m1", "property": "orbital make-up of the electronic states", "method": {"name": "r²SCAN, with Löwdin's projections of the states", "program": "our DFT code", "known_error": "In our tests on 61 crystals, our DFT code and VASP agreed within 0.05 eV on a centre and 1 point on a share nine times in ten, but another choice of orbitals often changes a share by 10 to 60% of itself, and typically moves a centre by 0.1 eV, or by 0.3 for an early metal's d and 0.7 for a metal's p."}, "notes": ["Our DFT code projects the states on free atoms' orbitals, made orthogonal by Löwdin's method, and our own script averages over energy, so counts and shares are approximate.", "A shell's centre is the mean energy of the middle 80% of its filled states, over all its element's atoms, and its marks are the means around their 10% and 90% points. Its count includes its share of the bonds, so a formally empty shell has one too.", "In our tests against measurement (in arXiv:1505.05245 and arXiv:2007.11150), r²SCAN put the d states of Zn and Cd 1.6 to 3.2 eV too high.", "Energies are from the Fermi level, and states are counted down to −12 eV, or −17 for Hf 5d and Zn 3d. A shell may have gaps between its marks, so its centre is a mean and needn't be a level. Weight in a distant band can pull a mark far out, and the centre too.", "Densities of states are of both spins, and are converged to about 5%, except beside narrow peaks and in dips. Those at the Fermi level are averaged over about 0.1 eV, so beside a steep edge they take in its tail.", "The rest of the states lies in shells that aren't named, such as most elements' outer s, or in no orbital, as between the atoms. Most metals' empty p shells aren't projected on, so their neighbours' counts and shares take in part of that weight.", "These states are calculated without spin–orbit coupling, which would split Hf 5d and Ir 5d."], "structure": {"cell": {"a": 4.635, "c": 5.666}, "sites": [["Hf", "1a", 0, 0, 0], ["Hf", "2d", "1/3", "2/3", 0.333], ["Ir", "1b", 0, 0, 0.5], ["Zn", "2d", "1/3", "2/3", 0.8357]], "relaxed_in": "r²SCAN", "starting_structure": "a calculated one from the Alexandria database"}, "values": {"filled_shells": {"Hf 5d": {"electrons_per_atom": 3.3, "centre_eV": -2.83, "lower_mark_eV": -6.0, "upper_mark_eV": -0.6}, "Ir 5d": {"electrons_per_atom": 7.9, "centre_eV": -3.78, "lower_mark_eV": -4.9, "upper_mark_eV": -2.3}, "Zn 3d": {"electrons_per_atom": 9.9, "centre_eV": -7.97, "lower_mark_eV": -8.1, "upper_mark_eV": -7.8}}, "states_at_the_fermi_level_per_eV_per_atom": 0.59, "mean_states_per_eV_per_atom_in_ranges_from_the_fermi_level": {"−1.5 to 0 eV": 0.45, "−0.3 to 0 eV": 0.47, "0 to 0.3 eV": 0.81, "0 to 1.5 eV": 0.95}, "shares_at_the_fermi_level_percent": {"Hf 5d": 64, "Ir 5d": 22, "Zn 3d": 1, "the rest": 13}, "states_at_the_fermi_level_per_eV_per_atom_of_its_element": {"Hf 5d": 0.76, "Ir 5d": 0.78, "Zn 3d": 0.01}}, "ground_state": {"method": "r²SCAN", "program": "our DFT code", "energy_above_hull_meV_per_atom": 86, "magnetic_order": "none"}, "notes_on_the_results": {"notes": ["Within 1.5 eV of the Fermi level the density of states, per eV and atom and averaged over about 0.1 eV, is highest (1.26) at +0.80 eV. Within 1.5 eV of the Fermi level it is lowest (0.27) at −0.40 eV."]}, "run_times": {"this_property": ["Our DFT code, r²SCAN single point with density of states (6 atoms, 567 k-points, 3,072-point k-mesh for the density of states): 14 s on 16 vCPUs (AMD EPYC)."]}}